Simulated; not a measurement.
{"formula": "Cs3CuCd2Br9", "space_group": "P-3m1", "property": "relaxed structure and formation energy", "method": {"name": "r²SCAN+rVV10", "program": "dft"}, "notes": ["A learned potential took the relaxation's first steps, and DFT finished it. No distortion of lower symmetry was looked for, except any that an order of spins or orbitals brings, so the crystal may be unstable against one.", "The hull is built from a list of measured and predicted phases of these elements, in the same method. Most of those were relaxed by a learned potential and then loosely by DFT, which in a few left the potential's cell as it was.", "In our tests the cohesive energies of 22 transition metals missed by 0.4 eV per atom on average, and a compound carries its elements' errors in proportion.", "The states at the Fermi level are averaged over about 0.1 eV.", "A label such as Cs1 counts that element's sites, in the structure's order.", "The formation energy is relative to bcc Cs, fcc Cu, hcp Cd and solid Br₂.", "Our list of phases has no other structure of this formula, so none was compared.", "Without a U, r²SCAN+rVV10 can turn an insulating oxide or halide with moments into a metal.", "r²SCAN+rVV10 can give a metal moments that are too large, or that the real one lacks, and can choose the wrong order."], "caution": "Some of these results are doubtful; see the notes after them.", "values": {"formation_energy_eV_per_atom": -1.335, "energy_above_hull_meV_per_atom": 36, "cohesive_energy_eV_per_atom": 2.83, "band_gap_eV": 0.0, "states_at_fermi_level_per_eV_per_atom": 0.14, "unenhanced_sommerfeld_coefficient_mJ_per_K2_per_mol_of_atoms": 0.34, "density_g_per_cm3": 4.98, "volume_Å3_per_atom": 31.26, "magnetic_order": "antiferromagnetic", "kind_of_order_is_decided_in_this_method": false, "net_moment_μB_per_formula_unit": 0.0, "dimensions_of_bonding": 3, "is_polar": false, "nearest_neighbours_Å": {"Cu–Br": 2.59, "Cd–Br": 2.75, "Cs–Br": 3.79}, "neighbours": {"Cs1": "12 Br (6 at 3.81 and 6 at 3.83 Å) [CsBr₁₂ cuboctahedron]", "Cs2": "12 Br (3 at 3.79, 6 at 3.81 and 3 at 3.82 Å) [CsBr₁₂ cuboctahedron]", "Cu": "6 Br at 2.59 Å [CuBr₆ octahedron]", "Cd": "6 Br at 2.75 Å [CdBr₆ octahedron]", "Br1": "2 Cd at 2.75 Å (180° apart) and 4 Cs (2 at 3.81 and 2 at 3.82 Å)", "Br2": "1 Cu at 2.59 Å, 1 Cd at 2.75 Å (Cu–Br–Cd 179°) and 4 Cs (1 at 3.79, 2 at 3.81 and 1 at 3.83 Å)"}, "lowest_mixture_of_other_formulas": [{"formula": "CsCdBr3", "space_group": "P6_3/mmc", "share_of_atoms": 0.667, "formation_energy_eV_per_atom": -1.498, "structure_is_from": "the Materials Project"}, {"formula": "CsCuBr3", "space_group": "I4/mmm", "share_of_atoms": 0.333, "formation_energy_eV_per_atom": -1.117, "structure_is_by_analogy": true}], "energy_above_that_mixture_meV_per_atom": 36}, "structure": {"cell": {"a": 7.61, "c": 9.35}, "sites": [["Cs", "1a", 0, 0, 0], ["Cs", "2d", "1/3", "2/3", 0.3338], ["Cu", "1b", 0, 0, 0.5], ["Cd", "2d", "1/3", "2/3", 0.8234], ["Br", "3e", 0.5, 0, 0], ["Br", "6i", 0.1607, 0.8393, 0.6587]], "relaxed_in": "r²SCAN+rVV10", "before_relaxation": {"source": "a calculated one from the Alexandria database", "space_group": "P-3m1", "cell": {"a": 7.773, "c": 9.557}, "sites": [["Cs", "1a", 0, 0, 0], ["Cs", "2d", "1/3", "2/3", 0.3337], ["Cu", "1b", 0, 0, 0.5], ["Cd", "2d", "1/3", "2/3", 0.8231], ["Br", "3e", 0.5, 0, 0], ["Br", "6i", 0.1607, 0.8393, 0.6583]]}}, "notes_on_the_results": {"notes": ["Through its 6 Br, Cu shares corners with 6 Cd. Through its 6 Br, Cd shares corners with 3 Cu and 3 Cd (Cd–Br–Cd 180°). That count leaves out Cs.", "The magnetic order is undecided, since the lowest states are too close to rank with confidence.", "The Cu ions lie on a symmetry axis and, by a rough count from the net moment, may have their d level partly filled. Uniform strains that split it led to no clearly lower state, but no run started from a Jahn–Teller distortion that alternates from ion to ion. So r²SCAN+rVV10 could have missed a gap that needs such a distortion, or an order of the orbitals or charges.", "Its Fermi level lies about 0.2 eV below a gap of about 0.9 eV, with 2 holes between them for every 30 atoms."], "on_the_method": {"known_error": "On compounds with a large volume per atom in our tests, it missed measured formation enthalpies by 0.06 eV per atom and volumes by 1.7% on average. Its competing phases and elements may have used any of our builds. Put on one zero, their energies agreed within 0.13 meV per atom in nine of ten, but about one magnetic run in fifty ended in another state."}}, "run_times": {"relaxation_and_ground_state": ["The learned potential PET-MAD, first guess at the structure, which DFT may not use (15 atoms): 9 s on 4 vCPUs (AMD EPYC).", "r²SCAN+rVV10 single point, 3 runs (15 atoms): from 23 s (72 k-points, light settings) to 30 s (18 k-points, spin-polarised) on 4 vCPUs (Intel Xeon), summing to 76 s.", "r²SCAN+rVV10 single point, 14 runs (spin-polarised): from 11 s (15 atoms, 48 k-points, light settings) to 1.9 min (60 atoms, 48 k-points, light settings) on 16 vCPUs, summing to 6.7 min.", "r²SCAN+rVV10 relaxation (15 atoms, 100 k-points, spin-polarised, 4 steps): 19 s on 16 vCPUs (Intel Xeon).", "r²SCAN+rVV10 single point with band energies (30 atoms, 144 k-points, bands at 51 k-points, spin-polarised): 1.8 min on 16 vCPUs (Intel Xeon).", "Together these used 2.4 vCPU-hours."]}}